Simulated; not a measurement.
{"formula": "Ta2NbZn", "space_group": "P2_1/m", "property": "Bader charges", "method": {"name": "r²SCAN, with Bader's analysis of the density", "program": "our DFT code", "known_error": "In our tests on over 100 crystals, our DFT code's and VASP's mean charges of an element differed by 0.01 e in the median, and by about 0.3 e at most, in perchlorates, where our DFT code's match a calculation with all the electrons."}, "notes": ["Sites are numbered by element in the order of the structure's list, and are given only where an element's atoms differ by 0.05 e or more.", "A Bader charge is not an oxidation state: in a salt it's usually smaller, and in an alloy it also counts how the atoms share the space.", "Our own script averages the atoms' charges, and gives any maximum of the density on a bond between two like atoms of a non-metal or metalloid to those atoms.", "Electrons between the atoms, as in an electride, count as an atom's unless the density has a maximum there.", "The values leave out spin–orbit coupling."], "structure": {"cell": {"a": 2.847, "b": 4.629, "c": 10.458, "beta": 97}, "sites": [["Ta", "2e", 0.0681, 0.25, 0.1904], ["Ta", "2e", 0.6313, 0.25, 0.9294], ["Nb", "2e", 0.1405, 0.25, 0.671], ["Zn", "2e", 0.518, 0.25, 0.4325]], "relaxed_in": "r²SCAN", "starting_structure": "a calculated one from the Alexandria database"}, "values": {"mean_charges_e": {"Ta": 0.05, "Nb": 0.38, "Zn": -0.48}, "charges_of_unlike_sites_e": {"Ta1": 0.01, "Ta2": 0.09}, "mean_basin_volumes_Å3": {"Ta": 17.8, "Nb": 17.0, "Zn": 15.9}}, "ground_state": {"method": "r²SCAN", "program": "our DFT code", "energy_above_hull_meV_per_atom": 72, "magnetic_order": "none"}, "run_times": {"this_property": ["Our DFT code, r²SCAN single point with Bader charges (8 atoms, 704 k-points): 26 s on 16 vCPUs (AMD EPYC)."]}}